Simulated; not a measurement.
{"formula": "Ti2Nb3Cu2", "space_group": "C2/m", "property": "magnetic ordering temperature, exchange couplings and magnons", "method": {"name": "r²SCAN linear response, with a classical Monte Carlo", "program": "The DFT code and UppASD 6.0.2"}, "notes": ["The spins are turned slightly, with all the electrons free to relax, and the energy is mapped on E = −Σ J e·e over pairs of unit vectors, so a positive J favours parallel spins.", "The model leaves out anisotropy, which can hold a collinear order against a small gain.", "The Curie–Weiss temperature is much rougher than an ordering temperature, and can have the wrong sign where couplings compete.", "A coupling's neighbours are the number of such pairs that an atom of its first site has, on average.", "An element's sites are numbered as they come in the structure.", "The remaining notes are on the crystal's structure and ground state.", "r²SCAN can give a metal moments that are too large, or that the real one lacks, and can choose the wrong order."], "caution": "Some of these results are doubtful; see the notes after them.", "structure": {"cell": {"a": 18.032, "b": 4.443, "c": 2.786, "beta": 90.7}, "sites": [["Ti", "4i", 0.1619, 0, 0.4388], ["Nb", "2a", 0, 0, 0], ["Nb", "4i", 0.4248, 0, 0.307], ["Cu", "4i", 0.2876, 0, 0.9702]], "relaxed_in": "r²SCAN", "starting_structure": "a calculated one from the Alexandria database"}, "values": {"curie_temperature_K": null, "mean_field_temperature_K": null, "curie_weiss_temperature_K": 204, "model_keeps_the_order": false, "magnon_bandwidth_meV": null, "mean_spins_with_what_they_induce_μB": {"Ti": 0.89}, "chief_couplings": [{"pair": "Ti–Ti", "distance_Å": 2.79, "neighbours": 2, "J_meV": 20.8}, {"pair": "Ti–Ti", "distance_Å": 3.89, "neighbours": 2, "J_meV": -0.1}, {"pair": "Ti–Ti", "distance_Å": 4.44, "neighbours": 2, "J_meV": 1.1}, {"pair": "Ti–Ti", "distance_Å": 4.6, "neighbours": 2, "J_meV": -2.2}, {"pair": "Ti–Ti", "distance_Å": 5.24, "neighbours": 4, "J_meV": 1.1}, {"pair": "Ti–Ti", "distance_Å": 6.66, "neighbours": 1, "J_meV": 2.8}, {"pair": "Ti–Ti", "distance_Å": 7.35, "neighbours": 2, "J_meV": -2.0}, {"pair": "Ti–Ti", "distance_Å": 8.0, "neighbours": 2, "J_meV": 4.1}, {"pair": "Ti–Ti", "distance_Å": 8.0, "neighbours": 2, "J_meV": 0.4}]}, "ground_state": {"method": "r²SCAN", "program": "dft", "energy_above_hull_meV_per_atom": 86, "magnetic_order": "ferromagnetic", "kind_of_order_is_decided_in_this_method": false}, "notes_on_the_results": {"notes": ["In this calculation it is a metal. The moment on Nb2 (0.17 μB) counts as induced, and not as a spin. Induced moments are by Hirshfeld's partitioning.", "All of one atom's couplings add up to: Ti +52.7 meV. The model fades them out between 12 and 24 Å, and each sum is of the faded ones, though the chief couplings are given whole.", "Cooled in UppASD, the model ends in a spiral with a period of about 35 Å, 0.60 meV per spin below this order. That gain is 2.2% of the cooled state's energy. In that state the Ti–Ti pairs at 4.60 Å that are parallel in this order have a mean cosine of −0.46, and the Ti–Ti pairs at 8.00 Å that are parallel in this order have a mean cosine of +0.36.", "In a classical Monte Carlo (UppASD) the cooled state orders at 100 K, against 208 K in mean field. Since that state isn't the collinear order that was calculated, neither of its temperatures is given as a value. Couplings from small turns may not hold so far from the calculated order, so they suggest only that turning some spins would lower it. Moments this small change their size as they turn, which the model leaves out, so the temperatures may be wrong by a factor of two or more.", "The response is on a k-mesh of 810 points, with a smearing of 0.1 eV.", "A metal's distant couplings converge slowly. In our test on 142 metals of up to 16 atoms, by the force theorem, a k-mesh 1.5 times as fine, with the couplings faded out by 36 Å, changed the mean-field temperature by a median 1%. It changed those stiffnesses and magnon speeds that we would give as values by a median 3%, and one in ten by over 14%, and it reversed the order's stability against small turns in 9 of the metals.", "The remaining notes are on the crystal's structure and ground state.", "The magnetic order is undecided, since the lowest states are too close to rank with confidence."]}, "run_times": {"this_property": ["r²SCAN single point (7 atoms, 120 k-points, spin-polarised, light settings): 10 s on 4 vCPUs (Intel Xeon).", "r²SCAN single point with exchange couplings (7 atoms, 810 k-points, spin-polarised): 9.5 min on 8 vCPUs (Intel Xeon).", "UppASD, classical Heisenberg Monte Carlo temperature scan with the model's ground state (2 spins and 1,030 couplings per cell, supercells of some thousands of spins): 18 min on 2 vCPUs (AMD EPYC).", "Together these used 1.9 vCPU-hours."]}}